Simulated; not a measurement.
{"formula": "Ba13Sn8Si6As22", "space_group": "I-42m", "property": "point defect", "of": {"defect": "Sn vacancy"}, "method": {"name": "HSE06 supercell at one k-point, with the atoms held where r²SCAN+rVV10 left them after a search in PBEsol, and corrected for its size", "program": "VASP 6.6.1, with our DFT code for the band gap and the permittivities, and pydefect 0.10.1 for the correction"}, "notes": ["Charges from +2 to −2 were calculated, in a supercell of 49 atoms whose images lie 12.3 Å apart. There, at one mean-value k-point, away from Γ, VASP relaxed 26 defect structures with PBEsol, and then, with r²SCAN+rVV10, the best at each charge that the defect held. A relaxation stops, often at its first step in the second functional, once it is predicted to gain under 4 meV more in the first or 8 meV in the second, and that gain is counted. One that runs out of steps may have up to 50 meV left. The size correction (after Kumagai and Oba) uses a static permittivity taken as 20 to 23 by axis. In our DFT code's perturbation theory with r²SCAN a polar vibration is too near zero in frequency to fix the permittivity, and that vibration is taken as real and very soft.", "Only the nearest neighbours are listed, so longer bonds may be left out."], "caution": "Some of these results are doubtful; see the notes after them.", "values": {"host_band_gap_eV": 1.18, "stable_charges": [2, 1, 0, -2], "transition_levels": [{"charges": "+2/+1", "above_valence_band_eV": 0.25, "below_conduction_band_eV": 0.93}, {"charges": "+1/0", "above_valence_band_eV": 0.25, "below_conduction_band_eV": 0.93}, {"charges": "0/-2", "above_valence_band_eV": 0.74, "below_conduction_band_eV": 0.43}]}, "structure": {"cell": {"a": 14.488, "c": 13.624}, "sites": [["Ba", "2a", 0, 0, 0], ["Ba", "8i", 0.1675, 0.1675, 0.326], ["Ba", "16j", 0.1255, 0.367, 0.5844], ["Sn", "16j", 0.0497, 0.2279, 0.8334], ["Si", "4d", 0, 0.5, 0.25], ["Si", "8i", 0.0846, 0.0846, 0.5994], ["As", "4e", 0, 0, 0.2844], ["As", "8g", 0.1868, 0, 0.5], ["As", "8i", 0.1695, 0.1695, 0.9738], ["As", "8i", 0.1791, 0.1791, 0.6981], ["As", "16j", 0.0922, 0.3982, 0.3444]], "relaxed_in": "r²SCAN+rVV10", "starting_structure": "a measured one from the Crystallography Open Database"}, "ground_state": {"method": "r²SCAN+rVV10", "program": "our DFT code", "energy_above_hull_meV_per_atom": 0, "magnetic_order": "none"}, "notes_on_the_results": {"notes": ["VASP then ran HSE06 on five of the defect's structures and on the perfect cell, with the atoms held. Those are the states that were stable in r²SCAN or might become so, and the hybrid hasn't tested any other charge. The valence-band top is the perfect cell's highest level, moved by r²SCAN's step from its k-point to the true top, and the gap of 1.2 eV is HSE06's by our DFT code. These values leave out spin–orbit coupling, which narrows the ground state's gap by 0.02 eV.", "As the Fermi level rises through the gap, the defect's charge goes from +2 to +1, then 0, then −2. (+2/+1) lies 0.25 eV above the valence-band top and 0.93 eV below the conduction-band bottom. (+1/0) lies 0.25 eV above the valence-band top and 0.93 eV below the conduction-band bottom. (0/−2) lies 0.74 eV above the valence-band top and 0.43 eV below the conduction-band bottom. It takes more than one electron at once (negative U), and there the charge −1 lies 0.18 eV higher.", "Counting from the valence-band top, the study from r²SCAN+rVV10's energies, in the same gap, has (+2/+1) at 0.20 eV; (+1/0) at 0.26 eV; (0/−2) at 0.66 eV.", "At a charge of −2, its 3 nearest As (at first 2.72 Å away) move by up to 0.2 Å outwards and 0.1 Å inwards. At a charge of 0, one As atom nearby moves 1.1 Å towards the site, and then has 1 As at 2.48 Å and 1 Sn at 2.68 Å. At a charge of +1, with one unpaired electron and 56% of the atoms' spin on one Sn, one As atom nearby moves 2.6 Å, into the empty site, and then has 2 As at 2.43 to 2.49 Å. At a charge of +2, one As atom nearby moves 2.4 Å, into the empty site, and then has 2 As at 2.47 Å.", "At a charge of 0 or above, the vacancy's holes can bond the anions around it in many ways. So further starting structures brought those anions together, or moved one towards the empty site. The most promising new structures, if any, were also relaxed in r²SCAN+rVV10, and count where it finds them clearly lower. A still lower one isn't ruled out. That near the valence-band top, and at so high a charge, (+2/+1) may not lie in the gap at all, given the error of the correction for the cell's size.", "The charge +1 is stable by only 0.01 eV, which is within this method's error, so it may not be stable at all.", "The remaining notes are on the crystal's structure and ground state.", "At its size, the gap in r²SCAN+rVV10 is typically 20 to 40% too narrow, by our tests, and can be under half the real one."], "on_the_method": {"known_error": "This sort of defect wasn't checked systematically, but donors' levels deeper than 0.1 eV were 0.3 eV from measured ones on average, and anion vacancies' 0.5 eV."}}, "run_times": {"this_property": ["Our DFT code, r²SCAN single point (49 atoms, 2×2×2 k-mesh): 42 s on 4 vCPUs (AMD EPYC).", "Our DFT code, r²SCAN single point (49 atoms, 3×3×3 k-mesh): 23 s on 16 vCPUs (AMD EPYC).", "Our DFT code, r²SCAN single point with band energies, 4 runs (49 atoms): from 41 s (3×3×3 k-mesh, bands at 4 k-points) to 87 s (2×2×2 k-mesh, bands at 30 k-points) on 16 vCPUs, summing to 4.3 min.", "Our DFT code, HSE06 single point with band energies (49 atoms, 4 k-points, bands at 1 k-point): 15 min on 32 vCPUs (Intel Xeon).", "Our DFT code, r²SCAN DFPT Γ-point phonons, permittivity and Born charges with their ground state (49 atoms, 3×3×3 k-mesh, further k-points of its own for the field's response): 40 min on 16 vCPUs (Intel Xeon).", "Our DFT code, r²SCAN DFPT Γ-point phonons with their ground state (49 atoms, 4×4×4 k-mesh): 44 min on 16 vCPUs (Intel Xeon).", "pydefect, finite-size charge corrections, 26 runs: 2 to 4 s each on 4 vCPUs, summing to 56 s.", "Its runs, timed or not, include those on the perfect crystal, and the semilocal search for the defect's structures."]}}